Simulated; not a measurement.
{"formula": "K2MnSb2Se6", "space_group": "C2/m", "property": "magnetic ground state among collinear orders", "method": {"name": "r²SCAN+rVV10", "program": "dft", "known_error": "On metals of V to Ni other than oxides and halides in our tests, it told rightly whether a magnet has a net moment or is an antiferromagnet in 82 of 96, made strong magnets' net moments 14% too large on average, and gave moments to 13 of 22 that have no magnetic order. Its competing phases and elements may have used any of our builds. Put on one zero, their energies agreed within 0.13 meV per atom in nine of ten, but about one magnetic run in fifty ended in another state."}, "notes": ["The moments are spins alone, and a site's is that within a sphere whose radius is about 0.4 of its atom's shortest bond.", "A label such as Se1 counts that element's sites, in the structure's order.", "The values with spin–orbit coupling rest on a further run, with no atom moved and the spins started along c. All the others leave it out.", "The polarisation is averaged over about 0.1 eV.", "Moments that are too large can reverse the polarisation's sign, as they do in iron.", "In our tests, without rVV10, r²SCAN made most magnetic metals' net moments too large, a few by over half. A weak moment can be several times too large, and even a large one may not be real.", "Without a U, r²SCAN+rVV10 can turn an insulating sulfide or selenide with moments into a metal, as r²SCAN did GaV₄S₈ in our tests, though most such metals had no gap in HSE06 either."], "caution": "Some of these results are doubtful; see the notes after them.", "structure": {"cell": {"a": 6.826, "b": 11.818, "c": 8.178, "beta": 107.27}, "sites": [["K", "4g", 0, 0.1718, 0], ["Mn", "2c", 0, 0, 0.5], ["Sb", "4h", 0, 0.3284, 0.5], ["Se", "4i", 0.2306, 0, 0.3115], ["Se", "8j", 0.2307, 0.1562, 0.7001]], "relaxed_in": "r²SCAN+rVV10", "starting_structure": "a calculated one from the Alexandria database"}, "values": {"magnetic_order": "ferromagnetic", "kind_of_order_is_decided_in_this_method": false, "net_moment_μB_per_formula_unit": 3.44, "magnetisation_T": 0.13, "site_moments_μB": {"Mn": 3.8, "Se1": -0.11, "Se2": -0.05}, "spin_polarisation_at_fermi_level_percent": 34, "with_spin_orbit": {"sizes_of_spin_moments_μB": {"Mn": 3.8}, "net_spin_moment_μB_per_formula_unit": 3.61}, "without_it_on_the_same_k_points": {"sizes_of_spin_moments_μB": {"Mn": 3.79}, "net_spin_moment_μB_per_formula_unit": 3.6}, "list_of_orders": [{"order": "parallel spins", "energy_meV_per_magnetic_atom": 0}, {"order": "spins opposed in none of the Mn–Mn pairs at 6.82 Å and all at 8.18 Å", "energy_meV_per_magnetic_atom": 4.2}, {"order": "spins opposed in 1/3 of the Mn–Mn pairs at 6.82 Å and none at 8.18 Å", "energy_meV_per_magnetic_atom": 15.5}, {"order": "spins opposed in 2/3 of the Mn–Mn pairs at 6.82 Å and none at 8.18 Å", "energy_meV_per_magnetic_atom": 22}]}, "ground_state": {"method": "r²SCAN+rVV10", "program": "dft", "energy_above_hull_meV_per_atom": 65}, "notes_on_the_results": {"notes": ["By their coarse meshes of k-points, the list's energies can be several meV off.", "The magnetic order is undecided, since the lowest states are too close to rank with confidence. One of them has opposed spins and no net moment, and the values are for another.", "This is the lowest state found from seven collinear starts. The list's distances and energies, per Mn, are from rougher runs with fewer k-points, on the structure relaxed from parallel spins. With the full k-points, and relaxed only where that promised a gain, the best other state lies 1.4 meV per Mn higher. The list leaves out further states, from +29 up.", "It isn't a half-metal: the minority spin has a gap of 1.40 eV, but the Fermi level lies 0.26 eV below it."]}}